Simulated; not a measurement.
{"formula": "Li2MgMn3O8", "space_group": "P4_332", "property": "Bader charges", "method": {"name": "r²SCAN+U (U = 1.7 eV on Mn), with Bader's analysis of the density", "program": "our DFT code", "known_error": "In our tests on over 100 crystals, our DFT code's and VASP's mean charges of an element differed by 0.01 e in the median, and by about 0.3 e at most, in perchlorates, where our DFT code's match a calculation with all the electrons."}, "notes": ["Sites are numbered by element in the order of the structure's list, and are given only where an element's atoms differ by 0.05 e or more.", "A Bader charge is not an oxidation state: in a salt it's usually smaller, and in an alloy it also counts how the atoms share the space.", "Our own script averages the atoms' charges, and gives any maximum of the density on a bond between two like atoms of a non-metal or metalloid to those atoms.", "The remaining notes are on the crystal's structure and ground state.", "In our tests on oxides, the gap in r²SCAN with a U missed measured ones by 0.5 eV on average, and was about as often too wide as too narrow.", "r²SCAN+U can choose the wrong magnetic order, or give one to a crystal that really has none."], "values": {"mean_charges_e": {"Li": 0.9, "Mg": 1.75, "Mn": 2.0, "O": -1.19}, "charges_of_unlike_sites_e": {"O1": -1.13, "O2": -1.21}, "mean_basin_volumes_Å3": {"Li": 3.1, "Mg": 4.5, "Mn": 6.6, "O": 13.3}}, "structure": {"cell": {"a": 8.181}, "sites": [["Li", "8c", 0.5032, 0.5032, 0.5032], ["Mg", "4a", 0.125, 0.125, 0.125], ["Mn", "12d", 0.125, 0.6198, 0.6302], ["O", "8c", 0.366, 0.366, 0.366], ["O", "24e", 0.0988, 0.8741, 0.1073]], "relaxed_in": "r²SCAN+U (U = 1.7 eV on Mn)", "starting_structure": "a calculated one from the Materials Project"}, "ground_state": {"method": "r²SCAN+U", "program": "our DFT code", "energy_above_hull_meV_per_atom": 0, "magnetic_order": "ferromagnetic"}, "run_times": {"this_property": ["Our DFT code, r²SCAN+U single point with Bader charges (56 atoms, 128 k-points, spin-polarised): 1.9 min on 16 vCPUs (AMD EPYC)."]}}